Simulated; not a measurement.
{"material": "amorphous SiO₂/largely crystalline HfO₂ with an oxide layer of 75% Lu and 25% La", "family": "dipole layers between amorphous silica and largely crystalline hafnia", "design": {"dopant": "La", "codopant": "Lu", "share": 75}, "added_cations_1e14_per_cm2": {"La": 1.81, "Lu": 5.44}, "method": "Learned potentials made this structure. NEP89 quenched the two films, and PET-MAD relaxed them, and then, with every mass set to 25 u, melted the middle of the stack at 5000 K, held it at 3200 K for 4.5 ps, cooled it to 1400 K in 9 ps and then to 100 K, and relaxed it. r²SCAN at 500 eV (PAW, Γ point, dipole correction) then relaxed it for up to 12 steps, towards 0.12 eV/Å. Atoms tagged 0 stayed where the potentials put them, and those tagged 2 moved as one body. The undoped stacks' and crystalline oxides' values were calculated beforehand in the DFT code, with the same PAW files. A threshold shift is the vacuum step of a blank, which is the same stack with a layer of HfO₂, less this stack's.", "check_against_measurements": "This method missed its check: for six elements, differences between mean shifts were 0.32 V off, where 0.25 was allowed and predicting no change gives 0.44. That supports a large change's direction, and not its size. The other quantities are unchecked. No measured shift was compared for Lu.", "limits": "There is no silicon channel, gate metal or fixed charge, and the layer was put at the interface by hand. The potentials have no explicit long-range electrostatics. PET-MAD's energies favour large dipoles more than r²SCAN's do, so it probably exaggerates differences between layers. The slab's free faces can set its gap. The melt's height is fixed by an assumed volume for each oxide, which the added thickness mostly repeats.", "note": "This is one small glass. Its step scatters from glass to glass by 0.6 to 1.2 V, depending on the layer, so only the mean of many is a prediction. A state's shares are as the DFT code divides it among the atoms, and another division would give other shares.", "zero_of_the_shifts": "The blank only adds HfO₂ to HfO₂, which should shift nothing, yet its vacuum step lies 0.26 ± 0.05 V from that of the stack with no layer, for an unknown cause. So the zero of these shifts is unsure by about that much, and those from the blank were mostly more negative than the measured ones.", "threshold_shift_of_all_cells_V": {"mean": -0.294, "standard_error": 0.073, "cells": 128, "mean_from_the_stack_with_no_layer": -0.029}, "r2SCAN": {"vacuum_step_hafnia_less_silica_eV": -1.559, "slab_gap_eV": 3.931, "highest_filled_state_shares": {"O": 0.87, "Si": 0.02, "Hf": 0.0, "La": 0.0, "Lu": 0.11}, "lowest_empty_state_shares": {"O": 0.55, "Si": 0.01, "Hf": 0.28, "La": 0.05, "Lu": 0.11}, "threshold_shift_V": 0.608, "largest_force_left_eV_per_angstrom": 0.092, "dopants": {"La": {"effective_coordination_number": 4.09, "oxygen_bond_angstrom": 2.36, "share_of_its_oxygens_on_Si": 0.25, "share_of_its_oxygens_on_Hf": 0.62}, "Lu": {"effective_coordination_number": 5.09, "oxygen_bond_angstrom": 2.185, "share_of_its_oxygens_on_Si": 0.31, "share_of_its_oxygens_on_Hf": 0.66}}, "Si_O_Si_bridges": 44, "oxygens_on_one_Si": 8, "O_O_bonds": 0}, "structure_from_the_learned_potentials": {"cell_angstrom": [10.5, 10.5, 29.0], "elements": "O O O O Si O O Si O O O Si O O Si O O Si O O O O O O O O O O Si O Si O Si O O Si O Si O O O O Si O Si O O Si O O Si Si Si O O Si O O O O O Si Si O Si Si O Si Si Si O O O O O O O O O O Hf Hf Hf Hf Hf O Hf O O Hf Hf O O O O O O O O Hf O O O Hf Hf O Hf O O Hf Hf O Hf O O Hf O O O O O O Hf O O Hf Hf Hf O O Hf Hf Hf O Hf O O O O O O O O O La O Lu Lu O O Lu La O Lu O O O O Lu O O O Lu O", "tags": "01000010101100001000110010110110011101110110101010101000111111100011011021212121222121112212122222112212122111122221211112211211211122221111122111111111111111111111", "positions_angstrom": [[1.927, 1.31, 7.572], [9.474, 10.185, 11.509], [3.949, 4.829, 5.8], [0.362, 1.265, 5.451], [1.901, 1.433, 5.939], [4.692, 8.739, 5.316], [7.337, 5.869, 12.37], [2.369, 4.428, 5.93], [0.884, 0.875, 12.658], [0.579, 6.617, 7.374], [0.298, 6.426, 11.812], [5.978, 6.559, 13.141], [9.398, 4.539, 7.151], [5.057, 4.369, 8.001], [8.849, 8.543, 5.996], [2.846, 0.21, 5.424], [1.279, 8.957, 11.805], [0.757, 1.27, 8.688], [10.086, 7.746, 5.275], [2.122, 8.178, 5.795], [8.21, 1.591, 10.33], [8.719, 4.281, 10.769], [7.41, 8.107, 5.363], [7.438, 3.297, 8.377], [5.556, 2.74, 10.12], [5.612, 6.641, 6.61], [4.77, 7.872, 9.414], [2.546, 7.047, 10.667], [5.364, 5.053, 6.57], [9.538, 2.604, 12.348], [4.364, 2.746, 11.256], [6.166, 9.104, 7.434], [8.04, 3.655, 6.9], [3.034, 3.24, 10.519], [0.348, 5.16, 9.459], [8.977, 8.118, 9.186], [9.86, 1.13, 7.883], [0.603, 10.363, 11.425], [4.346, 1.172, 11.732], [0.142, 2.52, 9.788], [2.357, 2.89, 5.377], [8.113, 9.452, 9.551], [7.729, 5.585, 10.789], [6.804, 4.389, 6.089], [10.065, 1.485, 13.476], [1.598, 4.3, 7.386], [4.208, 9.148, 11.574], [5.981, 8.136, 6.127], [6.708, 10.315, 11.606], [1.528, 5.65, 5.176], [5.124, 10.421, 11.143], [9.491, 1.085, 6.296], [6.098, 3.854, 9.126], [8.904, 10.156, 5.845], [3.611, 9.394, 7.622], [0.962, 7.053, 5.857], [4.694, 3.581, 12.567], [0.029, 8.129, 9.712], [8.309, 6.869, 9.987], [1.11, 0.23, 9.896], [6.412, 5.189, 9.973], [8.083, 0.03, 10.746], [4.1, 7.682, 10.886], [8.875, 8.168, 7.57], [4.966, 9.235, 8.513], [0.256, 5.11, 7.889], [4.899, 6.714, 11.884], [9.286, 2.748, 10.712], [3.306, 9.262, 6.023], [0.939, 7.614, 10.977], [5.186, 10.466, 9.509], [8.444, 2.309, 6.076], [2.606, 6.663, 23.762], [2.513, 0.344, 20.118], [2.602, 1.414, 23.765], [9.625, 7.488, 14.45], [6.104, 9.103, 23.821], [9.676, 2.843, 19.716], [4.351, 1.453, 21.811], [5.87, 10.393, 16.163], [9.605, 5.292, 22.291], [4.354, 2.706, 23.395], [0.856, 7.955, 23.393], [0.036, 7.223, 16.214], [7.853, 7.956, 23.392], [6.109, 2.911, 20.01], [0.869, 6.975, 19.698], [9.677, 0.337, 20.175], [7.854, 1.456, 21.81], [0.855, 2.705, 23.393], [0.883, 1.823, 19.674], [2.605, 9.104, 23.824], [6.241, 7.985, 19.533], [0.856, 4.177, 22.004], [0.85, 1.455, 21.809], [2.605, 3.855, 23.822], [9.603, 6.66, 23.763], [7.852, 6.706, 21.808], [0.069, 2.434, 14.69], [2.571, 9.62, 18.43], [6.103, 6.662, 23.763], [9.605, 3.851, 23.816], [0.742, 0.514, 18.066], [2.607, 0.042, 22.296], [9.676, 9.686, 18.395], [6.104, 1.413, 23.765], [6.104, 5.292, 22.292], [7.73, 3.068, 18.046], [9.635, 5.592, 20.107], [7.852, 6.77, 19.748], [4.415, 1.799, 19.776], [7.854, 9.429, 22.005], [6.104, 0.042, 22.295], [9.605, 9.1, 23.816], [6.105, 3.854, 23.819], [7.909, 1.722, 19.663], [4.352, 6.703, 21.806], [1.815, 7.368, 15.469], [2.592, 8.126, 19.931], [2.69, 2.914, 19.662], [6.087, 5.523, 20.189], [4.354, 4.177, 22.005], [4.354, 7.954, 23.393], [2.751, 0.007, 16.49], [1.04, 3.094, 17.741], [7.855, 2.706, 23.393], [4.42, 1.155, 16.428], [6.152, 4.256, 18.504], [4.354, 9.427, 22.006], [2.615, 5.601, 20.054], [2.587, 4.472, 18.149], [4.352, 6.998, 19.661], [9.606, 0.042, 22.293], [0.858, 9.428, 22.006], [2.605, 5.292, 22.292], [7.854, 4.178, 22.004], [6.122, 0.377, 20.154], [7.674, 5.666, 18.104], [4.476, 5.618, 18.158], [4.154, 8.324, 17.977], [9.076, 0.362, 14.068], [9.605, 1.41, 23.765], [0.853, 6.703, 21.808], [9.894, 5.325, 16.051], [3.905, 6.989, 15.938], [1.696, 4.531, 13.068], [9.56, 4.373, 18.052], [8.199, 9.026, 14.662], [0.897, 8.406, 18.024], [9.419, 8.085, 19.591], [1.364, 1.709, 16.135], [10.07, 5.127, 13.671], [7.969, 0.262, 18.244], [6.097, 9.693, 18.266], [4.325, 0.395, 18.356], [5.085, 5.735, 14.256], [3.26, 2.254, 15.22], [9.04, 8.746, 16.689], [3.464, 4.101, 14.14], [2.958, 4.858, 16.212], [4.676, 2.867, 17.778], [0.959, 5.778, 18.096], [1.781, 4.797, 10.924], [6.53, 7.878, 13.892]]}, "structure_after_r2SCAN": {"cell_angstrom": [10.5, 10.5, 29.0], "elements": "O O O O Si O O Si O O O Si O O Si O O Si O O O O O O O O O O Si O Si O Si O O Si O Si O O O O Si O Si O O Si O O Si Si Si O O Si O O O O O Si Si O Si Si O Si Si Si O O O O O O O O O O Hf Hf Hf Hf Hf O Hf O O Hf Hf O O O O O O O O Hf O O O Hf Hf O Hf O O Hf Hf O Hf O O Hf O O O O O O Hf O O Hf Hf Hf O O Hf Hf Hf O Hf O O O O O O O O O La O Lu Lu O O Lu La O Lu O O O O Lu O O O Lu O", "tags": "01000010101100001000110010110110011101110110101010101000111111100011011021212121222121112212122222112212122111122221211112211211211122221111122111111111111111111111", "positions_angstrom": [[1.927, 1.31, 7.572], [9.541, 10.138, 11.572], [3.949, 4.829, 5.8], [0.362, 1.265, 5.451], [1.901, 1.433, 5.939], [4.692, 8.739, 5.316], [7.546, 5.998, 12.27], [2.369, 4.428, 5.93], [1.014, 0.904, 12.593], [0.579, 6.617, 7.374], [0.37, 6.436, 11.722], [6.234, 6.692, 13.031], [9.398, 4.539, 7.151], [5.057, 4.369, 8.001], [8.849, 8.543, 5.996], [2.846, 0.21, 5.424], [1.37, 8.957, 11.78], [0.757, 1.27, 8.688], [10.086, 7.746, 5.275], [2.122, 8.178, 5.795], [8.315, 1.591, 10.402], [8.756, 4.274, 10.693], [7.41, 8.107, 5.363], [7.438, 3.297, 8.377], [5.543, 2.668, 10.011], [5.612, 6.641, 6.61], [4.816, 7.874, 9.407], [2.647, 7.06, 10.661], [5.364, 5.053, 6.57], [9.751, 2.742, 12.3], [4.397, 2.718, 11.18], [6.166, 9.104, 7.434], [8.04, 3.655, 6.9], [2.999, 3.056, 10.479], [0.379, 5.158, 9.453], [9.051, 8.127, 9.164], [9.86, 1.13, 7.883], [0.662, 10.348, 11.418], [4.493, 1.199, 11.809], [0.202, 2.538, 9.731], [2.357, 2.89, 5.377], [8.207, 9.46, 9.572], [7.807, 5.587, 10.692], [6.804, 4.389, 6.089], [10.284, 1.637, 13.427], [1.598, 4.3, 7.386], [4.267, 9.171, 11.595], [5.981, 8.136, 6.127], [6.784, 10.306, 11.602], [1.528, 5.65, 5.176], [5.202, 10.434, 11.153], [9.491, 1.085, 6.296], [6.103, 3.843, 9.113], [8.904, 10.156, 5.845], [3.611, 9.394, 7.622], [0.962, 7.053, 5.857], [4.792, 3.759, 12.311], [0.106, 8.133, 9.676], [8.362, 6.836, 9.848], [1.097, 0.212, 9.875], [6.432, 5.154, 9.998], [8.178, 0.022, 10.776], [4.18, 7.714, 10.886], [8.875, 8.168, 7.57], [4.966, 9.235, 8.513], [0.256, 5.11, 7.889], [5.056, 6.786, 11.862], [9.382, 2.78, 10.683], [3.306, 9.262, 6.023], [1.034, 7.629, 10.93], [5.195, 10.461, 9.521], [8.444, 2.309, 6.076], [3.271, 7.128, 23.401], [3.187, 0.776, 19.756], [3.267, 1.879, 23.404], [9.823, 7.771, 14.263], [6.769, 9.568, 23.459], [10.343, 3.254, 19.419], [5.016, 1.919, 21.449], [6.514, 10.582, 15.763], [10.27, 5.757, 21.929], [5.02, 3.172, 23.033], [1.52, 8.421, 23.031], [0.471, 7.597, 15.847], [8.518, 8.421, 23.031], [6.758, 3.352, 19.669], [1.494, 7.428, 19.356], [10.338, 0.759, 19.821], [8.518, 1.921, 21.448], [1.52, 3.171, 23.032], [1.557, 2.243, 19.321], [3.27, 9.569, 23.463], [6.888, 8.4, 19.18], [1.521, 4.642, 21.643], [1.515, 1.92, 21.447], [3.27, 4.32, 23.461], [10.268, 7.125, 23.401], [8.517, 7.171, 21.446], [0.394, 2.556, 14.602], [3.215, 10.0, 18.099], [6.768, 7.128, 23.401], [10.27, 4.317, 23.454], [1.405, 0.89, 17.738], [3.272, 0.507, 21.934], [10.304, 10.079, 18.092], [6.769, 1.879, 23.404], [6.769, 5.758, 21.93], [8.41, 3.475, 17.712], [10.27, 6.018, 19.764], [8.5, 7.193, 19.387], [5.098, 2.196, 19.379], [8.519, 9.894, 21.643], [6.769, 0.508, 21.934], [10.27, 9.565, 23.454], [6.77, 4.319, 23.458], [8.568, 2.162, 19.312], [5.017, 7.169, 21.444], [2.212, 7.854, 15.052], [3.245, 8.545, 19.578], [3.391, 3.323, 19.267], [6.755, 5.956, 19.827], [5.019, 4.642, 21.644], [5.019, 8.42, 23.031], [3.409, 0.294, 16.125], [1.656, 3.477, 17.436], [8.52, 3.172, 23.032], [5.075, 1.439, 16.045], [6.804, 4.652, 18.132], [5.019, 9.892, 21.644], [3.252, 6.037, 19.71], [3.153, 4.928, 17.826], [5.008, 7.37, 19.285], [10.271, 0.507, 21.932], [1.523, 9.894, 21.645], [3.27, 5.757, 21.931], [8.519, 4.644, 21.642], [6.778, 0.806, 19.782], [8.328, 6.072, 17.753], [5.1, 5.936, 17.835], [4.786, 8.666, 17.608], [9.203, 0.624, 14.014], [10.27, 1.875, 23.404], [1.518, 7.168, 21.447], [10.484, 5.646, 15.782], [4.337, 7.524, 15.521], [1.876, 4.64, 12.965], [10.204, 4.77, 17.788], [8.331, 9.314, 14.598], [1.502, 8.824, 17.68], [10.077, 8.523, 19.337], [1.935, 2.003, 15.869], [10.211, 5.239, 13.555], [8.626, 0.709, 17.895], [6.795, 10.076, 17.931], [4.981, 0.744, 17.97], [5.484, 5.824, 14.175], [3.797, 2.618, 15.033], [9.446, 9.021, 16.549], [3.747, 4.442, 13.96], [3.406, 5.37, 15.928], [5.478, 3.139, 17.364], [1.541, 6.203, 17.79], [1.903, 4.76, 10.834], [6.652, 8.061, 13.786]]}, "run_times": ["melt and quench of 2 cells with the learned potential PET-MAD, 64 runs (164 atoms): 2,063 to 4,478 s each on 4 vCPUs (AMD EPYC, Intel Xeon).", "r²SCAN relaxation, 128 runs (164 atoms): 134 to 1,118 s each on 16 vCPUs (AMD EPYC, Intel Xeon).", "HSE06 single point, 4 runs (164 atoms): 460 to 933 s each on 16 vCPUs (AMD EPYC, Intel Xeon)."]}